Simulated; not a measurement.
{"formula": "ScZrZn2", "space_group": "Cmcm", "property": "magnetic ground state among collinear orders", "method": {"name": "r²SCAN", "program": "dft", "known_error": "On metals with no moment on V to Ni or in an f shell in our tests, it told rightly whether a magnet has a net moment or is an antiferromagnet in 4 of 7, gave moments to 7 of 18 that have no magnetic order, and made weak magnets' moments several times too large. Its competing phases and elements may have used any of our builds. Put on one zero, their energies agreed within 0.13 meV per atom in nine of ten, but about one magnetic run in fifty ended in another state."}, "notes": ["The moments are spins alone, and a site's is that within a sphere whose radius is about 0.4 of its atom's shortest bond."], "caution": "Some of these results are doubtful; see the notes after them.", "structure": {"cell": {"a": 6.674, "b": 9.411, "c": 4.688}, "sites": [["Sc", "4c", 0, 0.1255, 0.25], ["Zr", "4c", 0, 0.6235, 0.25], ["Zn", "8g", 0.2448, 0.8747, 0.25]], "relaxed_in": "r²SCAN", "starting_structure": "a calculated one from the Open Quantum Materials Database"}, "values": {"magnetic_order": "antiferromagnetic", "kind_of_order_is_decided_in_this_method": false, "net_moment_μB_per_formula_unit": 0.0, "site_moments_μB": {"Sc": [0.03, -0.03], "Zr": [0.22, -0.22]}, "list_of_orders": [{"order": "the ground state's order (spins opposed in none of the Zr–Zr pairs at 3.32 Å, none at 4.69 Å and all at 4.71 Å)", "energy_meV_per_magnetic_atom": -2.5}, {"order": "spins opposed in half of the Zr–Zr pairs at 3.32 Å, all at 4.69 Å and half at 4.71 Å", "energy_meV_per_magnetic_atom": -2.0}, {"order": "no moments", "energy_meV_per_magnetic_atom": 0}]}, "ground_state": {"method": "r²SCAN", "program": "dft", "energy_above_hull_meV_per_atom": 16}, "notes_on_the_results": {"notes": ["By their coarse meshes of k-points, the list's energies can be several meV off.", "Another structure of this formula, one from Alexandria in space group P4/mmm, lies 8 meV per atom below the crystal.", "The magnetic order is undecided, since the lowest states are too close to rank with confidence. The values are for one of them. Spins are parallel out to 4.69 Å, and opposed in all of the Zr–Zr pairs at 4.72 Å and in all at 5.77 Å. The spins form alternating (100) layers, 3.3 Å apart. Only some starts reach its moments, and DFT often gives such a metal moments that the real one lacks, so this one's may not be real.", "This is the lowest state found from 11 collinear starts. The list's distances and energies, per Zr, are from rougher runs with fewer k-points, on the structure relaxed from parallel spins. With the two compared states relaxed and with the full k-points, this state lies 2.7 meV per Zr below the state without moments."]}}